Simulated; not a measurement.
{"formula": "CaAu2GaAl", "space_group": "P4/nmm", "property": "Bader charges", "method": {"name": "r²SCAN, with Bader's analysis of the density", "program": "our DFT code", "known_error": "In our tests on over 100 crystals, our DFT code's and VASP's mean charges of an element differed by 0.01 e in the median, and by about 0.3 e at most, in perchlorates, where our DFT code's match a calculation with all the electrons."}, "notes": ["Sites are numbered by element in the order of the structure's list, and are given only where an element's atoms differ by 0.05 e or more.", "A Bader charge is not an oxidation state: in a salt it's usually smaller, and in an alloy it also counts how the atoms share the space.", "Our own script averages the atoms' charges, and gives any maximum of the density on a bond between two like atoms of a non-metal or metalloid to those atoms.", "Electrons between the atoms, as in an electride, count as an atom's unless the density has a maximum there.", "The values leave out spin–orbit coupling."], "values": {"mean_charges_e": {"Ca": 1.45, "Au": -1.73, "Ga": 0.33, "Al": 1.66}, "charges_of_unlike_sites_e": {"Au1": -0.87, "Au2": -2.59}, "mean_basin_volumes_Å3": {"Ca": 14.4, "Au": 30.3, "Ga": 16.6, "Al": 9.3}}, "structure": {"origin_choice": 2, "cell": {"a": 4.342, "c": 10.697}, "sites": [["Ca", "2c", 0.25, 0.25, 0.2455], ["Au", "2a", 0.75, 0.25, 0], ["Au", "2c", 0.25, 0.25, 0.6309], ["Ga", "2c", 0.25, 0.25, 0.8672], ["Al", "2b", 0.75, 0.25, 0.5]], "relaxed_in": "r²SCAN", "starting_structure": "a calculated one from the Open Quantum Materials Database"}, "ground_state": {"method": "r²SCAN", "program": "our DFT code", "energy_above_hull_meV_per_atom": 0, "magnetic_order": "none"}, "run_times": {"this_property": ["Our DFT code, r²SCAN single point with Bader charges (10 atoms, 432 k-points): 24 s on 4 vCPUs (AMD EPYC)."]}}